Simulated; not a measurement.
{"formula": "BaHI3O9", "space_group": "P2_1/c", "property": "point defect", "of": {"defect": "Ni on Ba's site"}, "method": {"name": "r²SCAN supercell at one k-point, searched from several starting structures in PBEsol, corrected for its size, and set against HSE06's band edges", "program": "VASP 6.6.1, with our DFT code for the band edges and the permittivity, and pydefect 0.10.1 for the correction", "known_error": "Twenty-nine levels of Ti to Cu, nearly all in tetrahedral semiconductors, were 0.2 eV from measured ones on average, but both in gaps of over 3.5 eV were 0.8 too high; formation energies were 0.5 eV off for Schottky and Frenkel pairs, nearly all in halides, and a like calculation of neutral oxygen vacancies was 0.8 eV off."}, "notes": ["Charges from +2 to −2 were calculated, in a supercell of 112 atoms whose images lie 11.2 Å apart. There, at one mean-value k-point, away from Γ, VASP relaxed 21 defect structures with PBEsol, and then, with r²SCAN, the best at each charge that the defect held. A relaxation stops, often at its first step in the second functional, once it is predicted to gain under 4 meV more in the first or 8 meV in the second, and that gain is counted. One that runs out of steps may have up to 50 meV left. The size correction (after Kumagai and Oba) uses a static permittivity of 9.0 to 11.4 by axis.", "The band edges are HSE06's, by our DFT code, 4.7 eV apart. Aligned by the mean electrostatic potential, HSE06's valence-band top lies 0.58 eV below r²SCAN's, and its conduction-band bottom 0.32 eV above r²SCAN's, whose gap is 3.84 eV with the supercell's settings. These values leave out spin–orbit coupling, which narrows the ground state's gap by 0.11 eV. Unless it is said below, a deep level stays put while those edges move, so its depth changes by that edge's shift.", "An electron that might trap itself beside it wasn't sought. Only the nearest neighbours are listed, so longer bonds may be left out.", "The remaining notes are on the crystal's structure and ground state.", "The gap in r²SCAN is typically 20 to 30% too narrow, by our tests.", "With spin–orbit coupling a gap in r²SCAN is usually too narrow, so it needn't be nearer the real one than the gap without."], "caution": "Some of these results are doubtful; see the notes after them.", "values": {"stable_charges": null, "transition_levels": null, "formation_energy_with_fermi_level_at_valence_band_top_eV": null, "formation_energy_with_fermi_level_in_mid_gap_eV": null}, "structure": {"cell": {"a": 7.793, "b": 8.038, "c": 13.849, "beta": 92.76}, "sites": [["Ba", "4e", 0.1513, 0.2041, 0.001], ["H", "4e", 0.2817, 0.6635, 0.6759], ["I", "4e", 0.0299, 0.5095, 0.2318], ["I", "4e", 0.3219, 0.6696, 0.9667], ["I", "4e", 0.4335, 0.2054, 0.2715], ["O", "4e", 0.0071, 0.1889, 0.6701], ["O", "4e", 0.0527, 0.5469, 0.6526], ["O", "4e", 0.1623, 0.1031, 0.3287], ["O", "4e", 0.1804, 0.5526, 0.0415], ["O", "4e", 0.2329, 0.6277, 0.4874], ["O", "4e", 0.3375, 0.7019, 0.7367], ["O", "4e", 0.3378, 0.1005, 0.8045], ["O", "4e", 0.4031, 0.2152, 0.1421], ["O", "4e", 0.485, 0.1758, 0.4524]], "relaxed_in": "r²SCAN", "starting_structure": "a measured one from the Crystallography Open Database"}, "ground_state": {"method": "r²SCAN", "program": "our DFT code", "energy_above_hull_meV_per_atom": 0, "magnetic_order": "none"}, "notes_on_the_results": {"notes": ["The defect's levels aren't settled, since at a charge of +2, +1, 0, −1 and −2 a run didn't finish or didn't settle.", "The study goes on without counting those runs of the defect, so none of the numbers below is settled. That leaves no calculated state at a charge of +2, −1 and −2, though one there may be stable. It may lie far lower, so any formation energy below may be far too high, and any charge beyond those that were calculated is a guess. The states that are counted give no level in the gap.", "At a charge of 0, with two unpaired electrons and 86% of the atoms' spin on one Ni, it has 5 O at 1.97 to 2.17 Å, where Ba had 11 O at 2.70 to 3.27 Å (of which 6 O are now 3.41 to 4.43 Å away), and lies 1.6 Å off the site.", "Formation energy, not settled: 1.90 eV with the Fermi level in mid-gap (1.90 eV at the valence-band top and 1.90 eV at the conduction-band bottom), with chemical potentials, counted from the elements at 0 K, of −3.25 eV for Ni and −8.67 eV for Ba, in equilibrium with solid H₂O from the Materials Project, solid Ba(IO₃)₂ from the Materials Project and solid Ni(IO₃)₂·2H₂O from the Materials Project. By these energies the crystal can't form from H₂, I₂ and O₂ at 1000 K and 1 bar (−0.71 eV for H, −1.06 eV for I and −1.10 eV for O), so the growth that needs the least of those gases is taken, whether or not it is the best.", "At a charge of +2, +1, 0, −1 and −2 at least one starting structure didn't settle, or rearranged the whole cell, and is left out. Where Ni has a partly filled d or f shell, its levels are less sure, since r²SCAN misplaces such a shell.", "These further numbers aren't settled. A state at a charge of +1 isn't counted, since a carrier is too loosely held for this method to be trusted on its energy. If it is counted, then by r²SCAN's own states, at +1 and 0, (+1/0) lies 0.03 eV above the valence-band top. A carrier in a wide orbital is counted from its band edge there, and moves with it from r²SCAN to HSE06. The energy of so spread a hole depends on the cell. At its one k-point, the perfect crystal's highest filled level lies 0.03 eV below the valence-band top.", "The remaining notes are on the crystal's structure and ground state.", "The ground state's band edges weren't searched for again with spin–orbit coupling, so its gap with that may be too wide."]}, "run_times": {"this_property": ["Our DFT code, r²SCAN single point (56 atoms, 12 k-points): 9 s on 16 vCPUs (AMD EPYC).", "Our DFT code, HSE06 single point with band energies (56 atoms, 8 k-points, bands at 2 k-points): 4.8 min on 32 vCPUs (AMD EPYC).", "Our DFT code, r²SCAN single point with band energies (56 atoms, 24 k-points, bands at 4 k-points): 20 s on 16 vCPUs (AMD EPYC).", "Our DFT code, r²SCAN DFPT Γ-point phonons, permittivity and Born charges with their ground state (56 atoms, 12 k-points, further k-points of its own for the field's response): 9.4 min on 16 vCPUs (Intel Xeon).", "pydefect, finite-size charge corrections, 2 runs: 2 s each on 4 vCPUs (AMD EPYC).", "Its runs, timed or not, include those on the perfect crystal, and any on an element, but not those behind its hull of competing phases."]}}